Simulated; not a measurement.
{"subject": "A step of wet etching: the In–N bond of In(OH)F(H₂O)–NHIn(OH)₂(H₂O), attacked in water by water, with 3 further water molecules", "context": "The cluster is a free molecule that stands for one site of InN, with no lattice to hold it. A metal starts with at most four neighbours here, fewer than it has in many solids, and so may react far more easily than its film. Its levels include its uptake of water, which is taken to be fast, so they aren't like for like with a nonmetal's. It can take up only the case's own few waters, which it shares with any second metal, so it may still have too few. The etchant is met in rinses and every aqueous bath. Clusters and etchants are crossed systematically, so this needn't be a workable etch, and one step's rate isn't a film's etch rate.", "cluster_smiles": "[OH][In]([OH])(<-[OH2])[NH:2][In:1]([OH])(<-[OH2])[F]", "etchant_smiles": "[OH2:3]", "numbered_atoms": "1 is the centre, 2 leaves it, and 3 or an atom like it attacks. Protons on N, O, S and halogens are free to move, so the names are of the starting forms.", "total_charge": 0, "method": {"search": "A learned potential (OrbMol-v2), with a correction for the solvent that we fitted to DFT, searched at random for the complexes, intermediates and saddles, with protons passing directly or by way of the other molecules. It kept only paths on which the named etchant breaks the named bond, though a water may bind the centre too, and which leave the cluster's other bonds whole. So an attack by another of the molecules, on another bond or on a capping group may be faster. It also left out structures with a further bridge to a metal, which can be much lower. Most of that search ran on a quicker network that we taught to copy the potential, which then refined the lowest. A second search tried more of the waters on each metal, and other ways of sharing them and their protons, at the minima and saddles of the likelier paths, and a third did so again at those that then seemed to decide the barrier. DFT converged those that seemed clearly lower, and ωB97M-V chose among them. B3LYP-D4 binds each of a metal's ligands about 10 kJ/mol more weakly than ωB97M-V. That, and its liking for H₃O⁺, were then allowed for in choosing those forms, the paths and the side wells. All structures are closed shells, so no path by way of radicals, or of the solid's own electrons and holes, was searched.", "structures_and_vibrations": "B3LYP-D4 in PySCF, in a C-PCM continuum of water with SMD's radii (but at least 2 Å for metals), then converged the lowest candidates, followed each saddle downhill to both its ends by relaxations in short steps, and gave the vibrations, by differences of its forces. Its basis is def2-SVP on H to F, and def2-TZVP on heavier atoms without the main groups' f functions, with diffuse functions on N, chalcogens and halogens. Every structure, vibration and energy here is from DFT or beyond. ", "energies": "Final energies are single points by PySCF, in the def2-TZVPD basis with density fitting, in SMD's continuum of water at 25 °C, with SMD18's radii for Br and I and at least 2 Å for each metal. Elements past Kr have def2's scalar-relativistic core potentials, and there is no other relativity, no spin–orbit coupling and no counterpoise correction. The second continuum is C-PCM, with 1.2 times the van der Waals radii (1.32 Å for H, and at least 2.4 Å for metals) and no surface tensions. The values in a vacuum are on the same structures. There most ions with two or more negative charges don't bind their last electrons, which only the basis holds in. CCSD(T) is a composite estimate of its basis limit in a vacuum, with ωB97M-V's solvation energy added: Hartree–Fock in quadruple zeta, MP2's correlation extrapolated from triple and quadruple zeta (both by PySCF), and Psi4's DLPNO-CCSD(T) less its local MP2 in triple zeta, with its normal cut-offs, but for a tight one on pairs and looser ones on triples. The bases are jun-cc-pV(n+d)Z for H, B to F and Al to Cl, cc-pwCVnZ for the d block, and aug-cc-pwCVnZ less its highest diffuse shell for the heavier p block, with core potentials from Cu on. The d block's outer cores and the heavier p block's d shells are correlated, and other cores are frozen. On 14 small reactions of ours, the local approximation was 0.014 eV (0.6% of their mean size) from canonical CCSD(T) on average, and at most 0.04 eV (3%), and bound every complex a little too weakly.", "charges_and_bond_orders": "Charges, Wiberg's bond orders (both in intrinsic atomic orbitals) and frontier levels are ωB97M-V's in SMD. Atoms are numbered by their lines in that point's own structure, and angles are in degrees.", "free_energies": "A free energy adds to each method's energy the zero-point and thermal terms of a rigid rotor and harmonic oscillator, with Grimme's free-rotor entropy for soft modes, at 1 mol/L. Each state is the lowest arrangement that was found for it, with no symmetry number or entropy of conformers, so values are for one bond. Changes of conformer and of hydrogen bonds, the moves of protons away from an intermediate's centre or within the reactants' and products' complexes, and a metal's uptake of water are all taken to be fast.", "barriers_and_rates": "The barrier is the largest rise in free energy along the path, from the separate reactants, their complex, or any intermediate that is reached before that rise's top. B3LYP-D4, with estimated thermal terms, judges which minima off the path are so reached. But where such a minimum seemed deep enough to raise the barrier, and its way in lay within about 30 kJ/mol of that top, ωB97M-V at 25 °C settles it for all methods. Every method's barrier is along the path that is lowest by ωB97M-V, which needn't be its own lowest. Rates are Eyring's, with no tunnelling or recrossing. The continuum is that of pure water at 25 °C at every temperature, which is a rough stand-in for a hot or concentrated bath, and its own entropy is counted in the energy. Bringing molecules together costs a gas's entropy here, so a barrier from the separate reactants probably grows too fast with temperature, by roughly 15 kJ/mol in 100 K, and these rates give no reliable activation energy."}, "known_errors": "These calculations missed their check against measurements, in every method. On 31 measured rates of molecules in water, ωB97M-V's barriers are 13 kJ/mol (17%) off on average, which is over a hundredfold in rate. It orders 49 of 53 clearly different pairs of molecules' rates rightly, but its differences are about as far off as the measured ones are large. Against 19 etch rates of Si, Ge and their compounds, each taken as one site's barrier, it's 27 kJ/mol (30%) off, and orders only 16 of 21 clear pairs rightly, so it doesn't predict selectivities. Its 22 activation energies are 30 kJ/mol (51%) too low on average. No molecule tested an oxidation, fluoride's attack on Si, or any bond of Si or Ge but Si–O, and nothing tested HfO₂, ZrO₂, a low-k film or any III–V compound but AlN. For metals, ωB97M-V's barriers are 15 kJ/mol (29%) too low on average for eight exchanges on dissolved Al and Ga. Against nine etch rates of metals' oxides they are 44 (54%) too low, and order only 8 of 14 clear pairs rightly. In our own tests, three new searches in place of the one, with an earlier and less thorough way of following them up, moved 102 barriers by 4 kJ/mol (6%) on average, 13 of them by over 10, and by at most 26. Converging and vibrating the structures again in a triple-zeta basis on every atom moved 21 smaller cases' barriers by 1.2 kJ/mol (1.4%) on average, and by at most 4. The forces leave out the grid's response. Adding it, on a finer grid, moved 34 structures' free energies by 0.3 kJ/mol on average (0.4% of a typical barrier), and by at most 3.", "separate_reactants": {"about": "The zero of every level is the cluster alone at 1 mol/L, and the etchant together with its waters at 13.8 mol/L, which is pure water's 55.3 shared among such clusters, each in the continuum. The cluster's form has NH₂(In)(In) and OH(In) in place of the named form's NH(In)(In) and OH₂(In), since none was found that is clearly lower by ωB97M-V. Its metal has taken up no more water there, so the other levels include any that it then binds.", "cluster": {"centre": "In6", "centre's_charge": 1.67, "centre's_neighbours": [{"atoms": "In6–N5", "group": "NH₂(In), which leaves", "length_ang": 2.165, "bond_order": 0.48, "charge": -1.01, "hydrogen_bonds_accepted": 0}, {"atoms": "In6–O7", "group": "OH", "length_ang": 2.083, "bond_order": 0.5, "charge": -0.91, "hydrogen_bonds_accepted": 1, "angle_from_the_leaving_atom": 106}, {"atoms": "In6–O8", "group": "OH", "length_ang": 2.049, "bond_order": 0.61, "charge": -0.99, "hydrogen_bonds_accepted": 0, "angle_from_the_leaving_atom": 118}, {"atoms": "In6–F9", "group": "F", "length_ang": 2.049, "bond_order": 0.46, "charge": -0.71, "hydrogen_bonds_accepted": 0, "angle_from_the_leaving_atom": 105}], "highest_filled_eV": -10.74, "lowest_empty_eV": -0.1, "imaginary_modes_counted_as_real_per_cm": ["30i"]}, "etchant_with_its_waters": {"molecules": "4 H₂O", "highest_filled_eV": -11.552}}, "mechanism": "hydrolysis, in which the metal's uptake of water isn't counted as a step of its own", "lowest_path_found": [{"point": "the reactants' complex", "molecules": "In₂H₁₄NO₈F + H₂O", "free_energy_at_25_C_kJ_per_mol": {"ωB97M-V": -42.5, "PBE0-D3(BJ)": -28.9, "r²SCAN-D4": -55.9, "LC-ωPBE-D3(BJ)": -33.6, "ωB97M-V in C-PCM": -68.4}, "energy_without_thermal_terms_by_ωB97M-V_kJ_per_mol": -102.1, "centre": "In6", "centre's_charge": 1.56, "centre's_neighbours": [{"atoms": "In6–N5", "group": "NH₂(In), which leaves", "length_ang": 2.234, "bond_order": 0.39, "charge": -1.01, "hydrogen_bonds_accepted": 0}, {"atoms": "In6–O7", "group": "OH", "length_ang": 2.141, "bond_order": 0.44, "charge": -0.93, "hydrogen_bonds_accepted": 1, "angle_from_the_leaving_atom": 87}, {"atoms": "In6–O8", "group": "OH", "length_ang": 2.13, "bond_order": 0.46, "charge": -0.95, "hydrogen_bonds_accepted": 1, "angle_from_the_leaving_atom": 88}, {"atoms": "In6–F9", "group": "F", "length_ang": 2.101, "bond_order": 0.41, "charge": -0.74, "hydrogen_bonds_accepted": 0, "angle_from_the_leaving_atom": 174}, {"atoms": "In6–O11", "group": "OH₂", "length_ang": 2.373, "bond_order": 0.22, "charge": -0.72, "hydrogen_bonds_accepted": 0, "angle_from_the_leaving_atom": 87}, {"atoms": "In6–O13", "group": "OH₂", "length_ang": 2.291, "bond_order": 0.27, "charge": -0.76, "hydrogen_bonds_accepted": 0, "angle_from_the_leaving_atom": 98}]}, {"point": "saddle 1", "what": "Between the two ends of its descents, In6–N5 breaks and H24 moves from O11 to N5.", "unstable_mode_per_cm": "142i", "that_mode_mostly_changes": ["N5–In6", "N5–H24"], "free_energy_at_25_C_kJ_per_mol": {"ωB97M-V": 21.2, "PBE0-D3(BJ)": 28.3, "r²SCAN-D4": 2.4, "LC-ωPBE-D3(BJ)": 30.3, "ωB97M-V in C-PCM": -2.3}, "energy_without_thermal_terms_by_ωB97M-V_kJ_per_mol": -44.8, "centre": "In6", "centre's_charge": 1.6, "centre's_neighbours": [{"atoms": "In6–N5", "group": "NH₂(In), which leaves", "length_ang": 2.97, "bond_order": 0.11, "charge": -1.02, "hydrogen_bonds_accepted": 1}, {"atoms": "In6–O7", "group": "OH", "length_ang": 2.075, "bond_order": 0.52, "charge": -0.93, "hydrogen_bonds_accepted": 1, "angle_from_the_leaving_atom": 79}, {"atoms": "In6–O8", "group": "OH₂", "length_ang": 2.234, "bond_order": 0.31, "charge": -0.77, "hydrogen_bonds_accepted": 0, "angle_from_the_leaving_atom": 103}, {"atoms": "In6–F9", "group": "F", "length_ang": 2.065, "bond_order": 0.45, "charge": -0.72, "hydrogen_bonds_accepted": 0, "angle_from_the_leaving_atom": 158}, {"atoms": "In6–O11", "group": "OH₂", "length_ang": 2.309, "bond_order": 0.25, "charge": -0.74, "hydrogen_bonds_accepted": 0, "angle_from_the_leaving_atom": 61}, {"atoms": "In6–O13", "group": "OH", "length_ang": 2.087, "bond_order": 0.5, "charge": -0.92, "hydrogen_bonds_accepted": 1, "angle_from_the_leaving_atom": 81}], "other_changing_bonds": [{"atoms": "N5–H24", "length_ang": 1.794, "bond_order": 0.11}]}, {"point": "the products' complex", "molecules": "InH₈NO₄ + InH₆O₄F + H₂O", "free_energy_at_25_C_kJ_per_mol": {"ωB97M-V": -48.4, "PBE0-D3(BJ)": -41.9, "r²SCAN-D4": -67.8, "LC-ωPBE-D3(BJ)": -43.3, "ωB97M-V in C-PCM": -63.0}, "energy_without_thermal_terms_by_ωB97M-V_kJ_per_mol": -116.1, "centre": "In6", "centre's_charge": 1.63, "centre's_neighbours": [{"atoms": "In6–N5", "group": "NH₃(In), which leaves", "length_ang": 5.833, "bond_order": 0, "charge": -0.81, "hydrogen_bonds_accepted": 0}, {"atoms": "In6–O7", "group": "OH₂", "length_ang": 2.21, "bond_order": 0.32, "charge": -0.76, "hydrogen_bonds_accepted": 0}, {"atoms": "In6–O8", "group": "OH", "length_ang": 2.055, "bond_order": 0.61, "charge": -0.99, "hydrogen_bonds_accepted": 0}, {"atoms": "In6–F9", "group": "F", "length_ang": 2.11, "bond_order": 0.38, "charge": -0.69, "hydrogen_bonds_accepted": 1}, {"atoms": "In6–O12", "group": "OH", "length_ang": 2.085, "bond_order": 0.51, "charge": -0.93, "hydrogen_bonds_accepted": 1}, {"atoms": "In6–O13", "group": "OH₂", "length_ang": 2.251, "bond_order": 0.29, "charge": -0.76, "hydrogen_bonds_accepted": 0}]}], "barrier": {"at_25_C_kJ_per_mol": {"ωB97M-V": 63.7, "PBE0-D3(BJ)": 57.2, "r²SCAN-D4": 58.3, "LC-ωPBE-D3(BJ)": 63.9, "ωB97M-V in C-PCM": 66.1}, "range_over_the_methods_kJ_per_mol": 8.9, "that_range_as_percent_of_ωB97M-V's_barrier": 14, "by_ωB97M-V_it_runs": "from the reactants' complex to saddle 1", "its_parts_by_ωB97M-V_kJ_per_mol": {"energy_in_a_vacuum": 80.6, "the_continuum": -23.2, "zero_point_energy": 1.0, "thermal_enthalpy": -4.3, "minus_T_times_entropy": 9.7}, "the_same_rise_by_the_structures'_B3LYP-D4_kJ_per_mol": 61.6}, "rates": [{"celsius": 25, "barrier_by_ωB97M-V_kJ_per_mol": 63.7, "log10_of_the_rate_per_second_in_pure_water": {"ωB97M-V": 1.6, "PBE0-D3(BJ)": 2.8, "r²SCAN-D4": 2.6, "LC-ωPBE-D3(BJ)": 1.6, "ωB97M-V in C-PCM": 1.2}}, {"celsius": 80, "barrier_by_ωB97M-V_kJ_per_mol": 65.1, "log10_of_the_rate_per_second_in_pure_water": {"ωB97M-V": 3.2, "PBE0-D3(BJ)": 4.2, "r²SCAN-D4": 4.0, "LC-ωPBE-D3(BJ)": 3.2, "ωB97M-V in C-PCM": 2.9}}, {"celsius": 160, "barrier_by_ωB97M-V_kJ_per_mol": 67.4, "log10_of_the_rate_per_second_in_pure_water": {"ωB97M-V": 4.8, "PBE0-D3(BJ)": 5.6, "r²SCAN-D4": 5.5, "LC-ωPBE-D3(BJ)": 4.8, "ωB97M-V in C-PCM": 4.5}}], "net_reaction": {"about": "That bond's reaction with the neutral reagent, between separate molecules in the continuum with no explicit water, each at 1 mol/L but for water, which is pure. The form of [OH][In]([OH])(<-[OH2])[NH][In]([OH])(<-[OH2])[F] that is used has NH₂(In)(In) and OH(In) in place of the named form's NH(In)(In) and OH₂(In), since none was found that is clearly lower by ωB97M-V. The form of [NH2][In]([OH])([OH])<-[OH2] that is used has NH₃(In) and OH(In) in place of the named form's NH₂(In) and OH₂(In), since none was found that is clearly lower by ωB97M-V. Against eight measured equilibria, ωB97M-V's net reactions are 28 kJ/mol (109%) too favourable for the four in which HF replaces a borate's OH, and 6 (47%) off on average for the rest.", "smiles": "O + [OH][In]([OH])(<-[OH2])[NH][In]([OH])(<-[OH2])[F] >> [NH2][In]([OH])([OH])<-[OH2] + [OH][In]([OH])(<-[OH2])[F]", "free_energy_at_25_C_kJ_per_mol": {"ωB97M-V": 5.7, "PBE0-D3(BJ)": 12.4, "r²SCAN-D4": 6.8, "LC-ωPBE-D3(BJ)": 9.4, "CCSD(T)": 5.0, "ωB97M-V in C-PCM": 8.1}, "energy_without_thermal_terms_by_ωB97M-V_kJ_per_mol": 33.3}, "starts_in_the_search": 11911, "series": ["M(OH)F(H₂O)–NHM(OH)₂(H₂O), in which what changes is the element M", "In(OH)F(H₂O)–NHIn(OH)₂(H₂O) with each etchant"], "structures_ang": {"the separate cluster": ["O -2.127 -0.376 -2.647", "In -0.504 0.228 -1.556", "O 1.014 1.348 -2.352", "O -1.374 1.549 -0.029", "N 0.334 -1.330 -0.322", "In 0.811 -0.813 1.726", "O -0.385 0.831 2.179", "O 2.775 -0.462 2.188", "F 0.061 -2.357 2.845", "H -2.226 0.202 -3.419", "H 0.667 1.909 -3.063", "H -2.342 1.480 0.020", "H -1.002 1.314 0.916", "H 1.187 -1.676 -0.775", "H -0.315 -2.125 -0.310", "H 3.305 -1.244 1.970", "H 0.121 1.525 2.629"], "the reactants' complex": ["O -1.203 0.297 -2.344", "In -1.716 1.033 -0.447", "O -3.378 2.229 -0.268", "O -0.362 2.835 -0.883", "N -0.335 0.448 1.089", "In 1.668 -0.184 0.328", "O 1.914 1.825 -0.370", "O 1.296 -2.122 1.129", "F 3.635 -0.691 -0.208", "O -2.820 -0.965 -0.094", "O 2.557 0.503 2.418", "O -1.040 -2.892 0.221", "O 1.011 -0.869 -1.758", "H -1.014 1.030 -2.949", "H -4.130 1.697 0.034", "H 2.559 1.877 -1.090", "H 0.603 2.493 -0.705", "H -0.734 -0.302 1.659", "H -0.506 3.579 -0.278", "H -0.198 1.240 1.723", "H 1.995 -2.736 0.861", "H -3.383 -1.219 -0.842", "H -2.159 -1.716 0.024", "H 3.156 1.263 2.331", "H 3.088 -0.189 2.845", "H -1.356 -3.590 0.813", "H -0.132 -2.618 0.583", "H 0.133 -0.430 -2.052", "H 0.849 -1.826 -1.770"], "saddle 1": ["O -0.388 2.852 -2.620", "In -0.242 1.265 -1.299", "O -0.949 2.614 0.416", "O -2.045 0.202 -1.067", "N 1.461 0.787 -0.119", "In 0.046 -0.728 2.008", "O 0.669 -2.283 0.783", "O -1.982 -1.038 1.124", "F -0.217 -1.702 3.810", "O 0.255 -0.276 -2.972", "O 2.224 -0.056 2.375", "O 0.038 -2.601 -1.752", "O -0.572 1.197 2.526", "H -0.254 2.529 -3.523", "H -1.885 2.860 0.363", "H -2.046 -0.544 0.204", "H -2.173 -0.421 -1.799", "H 2.067 0.199 -0.699", "H 1.632 -2.375 0.841", "H 1.963 1.677 -0.023", "H -2.677 -0.654 1.681", "H 0.201 -1.188 -2.549", "H 1.161 -0.189 -3.309", "H 2.204 0.322 1.446", "H 2.861 -0.790 2.356", "H 0.252 -2.465 -0.777", "H -0.882 -2.905 -1.774", "H 0.110 1.625 3.066", "H -0.834 2.086 1.287"], "the products' complex": ["O -1.615 -0.056 1.644", "In -0.114 1.371 1.295", "O 0.720 2.533 2.792", "O 1.476 -0.236 1.547", "N -1.748 2.949 0.961", "In -0.028 -2.190 -1.196", "O -0.230 -0.251 -2.236", "O -0.801 -3.624 -2.449", "F 1.999 -2.088 -1.773", "O 0.572 1.587 -0.696", "O 2.952 0.220 -0.745", "O 0.572 -2.548 0.768", "O -2.025 -1.590 -0.349", "H -1.329 -0.666 2.341", "H 1.500 2.084 3.153", "H 1.102 -1.151 1.306", "H 2.168 -0.083 0.857", "H -1.361 3.852 0.675", "H 0.340 -0.214 -3.021", "H -2.411 2.661 0.236", "H -0.083 -4.014 -2.971", "H 0.387 2.468 -1.054", "H 0.074 0.537 -1.628", "H 2.667 -0.623 -1.171", "H 2.182 0.825 -0.868", "H -0.200 -2.793 1.300", "H -2.288 3.110 1.816", "H -1.887 -0.945 0.451", "H -2.592 -1.126 -0.986"]}, "run_times": ["search by a learned potential (OrbMol-v2) plus a model of solvation (29 atoms): 680 s on 32 vCPUs (Intel Xeon).", "convergence of saddles, with the descents to their ends, by B3LYP-D4 in C-PCM water, in PySCF, 2 runs (29 atoms): 755 to 1,004 s each on 16 vCPUs (AMD EPYC, Intel Xeon).", "relaxation of the lowest candidates by B3LYP-D4 in C-PCM water, in PySCF, 4 runs (29 atoms): 301 to 935 s each on 16 vCPUs (AMD EPYC, Intel Xeon).", "search by a learned potential (OrbMol-v2) plus a model of solvation, 10 runs (11 to 29 atoms): 42 to 1,124 s each on 16 vCPUs (AMD EPYC, Intel Xeon).", "vibrations by B3LYP-D4 in C-PCM water, in PySCF, 4 runs (29 atoms): 839 to 1,001 s each on 32 vCPUs (AMD EPYC, Intel Xeon).", "def2-TZVPD single points in PySCF, in four functionals in SMD water, and in ωB97M-V also in C-PCM and a vacuum, 6 runs (29 atoms): 704 to 1,079 s each on 8 vCPUs (AMD EPYC).", "relaxation of the lowest candidates by B3LYP-D4 in C-PCM water, in PySCF (17 atoms): 481 s on 8 vCPUs (AMD EPYC).", "vibrations by B3LYP-D4 in C-PCM water, in PySCF (17 atoms): 242 s on 16 vCPUs (AMD EPYC).", "relaxation of the lowest candidates by B3LYP-D4 in C-PCM water, in PySCF, 5 runs (3 to 12 atoms): 17 to 146 s each on 4 vCPUs (AMD EPYC, Intel Xeon).", "vibrations by B3LYP-D4 in C-PCM water, in PySCF, 4 runs (3 to 12 atoms): 7 to 235 s each on 4 vCPUs (AMD EPYC, Intel Xeon).", "search by a learned potential (OrbMol-v2) plus a model of solvation, 2 runs (3 to 9 atoms): 10 to 129 s each on 4 vCPUs (AMD EPYC).", "def2-TZVPD single points in PySCF, in four functionals in SMD water, and in ωB97M-V also in C-PCM and a vacuum, 5 runs (3 to 17 atoms): 18 to 519 s each on 4 vCPUs (AMD EPYC, Intel Xeon)."]}